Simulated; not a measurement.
{"formula": "Zr5Si3", "space_group": "P6_3/mcm", "property": "relaxed structure and ground state", "method": {"name": "r²SCAN+D3", "program": "dft", "in_general": "The crystal is relaxed with density functional theory in a plane-wave PAW code, using r²SCAN+D3, with spin. That is r²SCAN, a meta-GGA functional, with the D3(BJ) correction for dispersion forces. DFT starts from a learned potential's guess (PET-MAD or PET-OMat) where that lies near the starting structure, and from the starting structure too where the guess goes far. A few collinear magnetic orders are tried wherever a moment survives, and the relaxation keeps the starting symmetry unless such an order lowers it. All this is at 0 K, for perfectly ordered crystals, without zero-point energy, spin–orbit coupling or a Hubbard U. D3 adds an attraction between pairs of atoms, whose strength goes by their elements and their numbers of neighbours. It is used with Becke–Johnson damping and without its three-body term. D4 has one, but its pair terms differ too, since they depend on charges and have other fitted numbers. In the binding between layers, chains or molecules, that difference outweighed the triples in about half of 38 crystals that we compared. For some elements the pairs' strength can change abruptly with the number of neighbours, which put steps of up to 75 meV per atom in the energies of their measured crystals as we scaled the cells. Such steps turned up with Cr, Mn, Fe, Co, Ni, Ge, Mo, Tc, Ru, Pd, In, Sn, W, Re, Tl and Pb, though seldom with some of them."}, "values": {"volume_Å3_per_atom": 18.99, "density_g_per_cm3": 5.91, "formation_energy_eV_per_atom": -0.897, "band_gap_eV": 0.0, "magnetic_order": "none"}, "structure": {"cell": {"a": 7.96, "c": 5.538}, "sites": [["Zr", "4d", "1/3", "2/3", 0], ["Zr", "6g", 0.2535, 0, 0.25], ["Si", "6g", 0.6109, 0, 0.25]], "relaxed_in": "r²SCAN+D3", "starting_structure": "a measured one from the Crystallography Open Database", "before_relaxation": {"space_group": "P6_3/mcm", "cell": {"a": 7.886, "c": 5.558}, "sites": [["Zr", "4d", "1/3", "2/3", 0], ["Zr", "6g", 0.25, 0, 0.25], ["Si", "6g", 0.61, 0, 0.25]]}}, "measured": ["Measured at an unlisted temperature: a = 7.886 Å and c = 5.558 Å (Monatshefte für Chemie 84, 677, 1953; COD 1540890). The relaxed volume is 1.5% larger. In the measured cell, the relaxed fractional coordinates put every atom within 0.03 Å of its measured place."], "notes_on_the_results": {"notes": ["Relaxed Zr₅Si₃: space group P6_3/mcm, 16 atoms in the primitive cell, 18.99 Å³ per atom, 5.91 g/cm³", "Neighbours: Zr1 has 8 Zr (2 at 2.77 and 6 at 3.32 Å) and 6 Si at 2.82 Å. Zr2 has 5 Si (2 at 2.72, 1 at 2.84 and 2 at 2.97 Å) and 10 Zr (4 at 3.32, 4 at 3.43 and 2 at 3.49 Å). Si has 9 Zr at 2.72 to 2.97 Å. The shortest Si–Si distance is 3.28 Å.", "Formation energy: −0.897 eV per atom, from ω-Zr (space group P6/mmm; r²SCAN+D3 puts this form 16 meV per atom lower than hcp Zr) and Si (space group Fd-3m).", "Magnetism: no moments. No lower state came from starting with parallel or opposed spins.", "Band gap (r²SCAN+D3): none, so it is a metal. The density of states at the Fermi level, averaged over about 0.1 eV, is 0.36 per eV per atom."]}, "run_times": {"this_calculation": ["r²SCAN+D3 single point, 10 runs (16 atoms): from 7 s (175 k-points, light settings) to 67 s (175 k-points, spin-polarised, light settings) on 4 vCPUs (AMD EPYC), summing to 4.1 min.", "r²SCAN+D3 single point, 3 runs (spin-polarised, light settings): from 10 s (16 atoms, 175 k-points) to 2.0 min (32 atoms, 100 k-points) on 16 vCPUs, summing to 2.8 min.", "r²SCAN+D3 relaxation (16 atoms, 175 k-points, 7 steps): 50 s on 16 vCPUs (Intel Xeon).", "r²SCAN+D3 single point with band energies (16 atoms, 175 k-points, bands at 96 k-points): 10 s on 16 vCPUs (AMD EPYC).", "s-dftd3, D3 dispersion energies at several volumes (16 atoms): 1 s on 4 vCPUs (Intel Xeon).", "Together these used 77 vCPU-minutes."]}}